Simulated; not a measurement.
{"formula": "Al4SnO7", "space_group": "Pmn2_1", "property": "point defect", "of": {"defect": "Nd on Sn's site"}, "method": {"name": "HSE06 supercell at one k-point, with the atoms held where r²SCAN left them after a search in PBEsol, and corrected for its size, with the 4f electrons of Nd held in the core, as many as Nd³⁺ has", "program": "VASP 6.6.1, with our DFT code for the band gap and the permittivities, and pydefect 0.10.1 for the correction", "known_error": "This sort of defect wasn't checked systematically, but donors' levels deeper than 0.1 eV were 0.3 eV from measured ones on average, and anion vacancies' 0.5 eV; any level at which the 4f shell of Nd gains or loses an electron is missing, and so is any charge that needs one."}, "notes": ["Charges from +1 to −1 were calculated, in a supercell of 96 atoms whose images lie 10.4 Å apart. There, at one mean-value k-point, away from Γ, VASP relaxed eight defect structures with PBEsol, and then, with r²SCAN, the best at each charge that the defect held. A relaxation stops, often at its first step in the second functional, once it is predicted to gain under 4 meV more in the first or 8 meV in the second, and that gain is counted. One that runs out of steps may have up to 50 meV left. The size correction (after Kumagai and Oba) uses a static permittivity of 5.7 to 8.5 by axis.", "Only the nearest neighbours are listed, so longer bonds may be left out.", "The remaining notes are on the crystal's structure and ground state.", "The gap in r²SCAN is typically 20 to 30% too narrow, by our tests."], "caution": "Some of these results are doubtful; see the notes after them.", "values": {"host_band_gap_eV": 4.67, "stable_charges": [1, 0], "further_charges_may_be_stable": true, "transition_levels": [{"charges": "+1/0", "above_valence_band_eV": null, "below_conduction_band_eV": null}]}, "structure": {"cell": {"a": 12.64, "b": 5.177, "c": 4.966}, "sites": [["Al", "4b", 0.1207, 0.1699, 0], ["Al", "4b", 0.2443, 0.6732, 0.0139], ["Sn", "2a", 0, 0.6663, 0.3401], ["O", "2a", 0, 0.3104, 0.1005], ["O", "4b", 0.1237, 0.8375, 0.0835], ["O", "4b", 0.1479, 0.1957, 0.6646], ["O", "4b", 0.2199, 0.3643, 0.1676]], "relaxed_in": "r²SCAN", "starting_structure": "a calculated one from the Alexandria database"}, "ground_state": {"method": "r²SCAN", "program": "our DFT code", "energy_above_hull_meV_per_atom": 110, "magnetic_order": "none"}, "notes_on_the_results": {"notes": ["VASP then ran HSE06 on two of the defect's structures and on the perfect cell, with the atoms held. Those are the states that were stable in r²SCAN or might become so, and the hybrid hasn't tested any other charge. The valence-band top is the perfect cell's highest level, moved by r²SCAN's step from its k-point to the true top, and the gap of 4.7 eV is HSE06's by our DFT code. These values leave out spin–orbit coupling, which narrows the ground state's gap by 0.02 eV.", "As the Fermi level rises through the gap, the defect's charge goes from +1 to 0. (+1/0) isn't settled: at a charge of 0, the study in r²SCAN, with self-interaction taken out, traps its electron, and the hybrid binds it less than that study does, and by under 0.6 eV if at all, on a structure from that study. It isn't known whether the defect can turn negative.", "Counting from the valence-band top, the study from r²SCAN's energies, in the same gap, has (+1/0) at 3.52 eV. That study's energy at a charge of 0 isn't plain r²SCAN's, whose self-interaction tends to spread a carrier. The trapped electron's energy is taken from its orbital, as calculated in the same structure without that carrier.", "At a charge of +1, it has 5 O at 2.27 to 2.65 Å, where Sn had 3 O at 2.20 Å, and lies 0.4 Å off the site.", "At a charge of +1, HSE06 leaves a force of 0.8 eV/Å, net of any in the perfect cell, on an atom, so that state might gain up to some tenths of an eV by relaxing. With self-interaction taken out, the study in r²SCAN traps an electron 1.15 eV from the conduction-band bottom, at a charge of 0. Methods can differ by half an eV or more on such a carrier, even on one structure.", "The 4f electrons of Nd are held in the core, so any band edge, level or trapping that they would bring is left out. At a charge of −1 the extra electrons spread widely from each of the search's usual starting structures that settled in PBEsol, whose conduction band lies too low. So three distorted starting structures were relaxed again at a k-point where that band lies 0.35 eV higher. None gave a settled structure with those electrons localised in the gap. A DX centre isn't ruled out.", "These further numbers aren't settled. A state at a charge of 0 isn't counted, since a carrier is bound less than in r²SCAN with its self-interaction taken out. If it is counted, then by HSE06's own states, at +1 and 0, (+1/0) lies 0.43 eV below the conduction-band bottom.", "No starting structure put a second electron into the first one's distortion, so a state with two may lie lower than any here, which would deepen its level or add one.", "HSE06 often makes so wide a gap too narrow, by a few tenths of an eV or, in the widest, by over 2 eV, so levels may lie further from one edge or both than is given, and one just inside the true gap may be missed."]}, "run_times": {"this_property": ["Our DFT code, r²SCAN single point (24 atoms, 32 k-points): 14 s on 4 vCPUs (AMD EPYC).", "Our DFT code, HSE06 single point with band energies (24 atoms, 18 k-points, bands at 1 k-point): 74 s on 16 vCPUs (AMD EPYC).", "Our DFT code, r²SCAN single point with band energies (24 atoms, 64 k-points, bands at 4 k-points): 19 s on 4 vCPUs (AMD EPYC).", "Our DFT code, r²SCAN DFPT Γ-point phonons, permittivity and Born charges with their ground state (24 atoms, 32 k-points, further k-points of its own for the field's response): 62 s on 16 vCPUs (AMD EPYC).", "pydefect, finite-size charge corrections, 15 runs: 2 to 4 s each on 4 vCPUs (AMD EPYC), summing to 37 s.", "Its runs, timed or not, include those on the perfect crystal, and the semilocal search for the defect's structures."]}}